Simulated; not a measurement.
{"formula": "C8H15FN6O4S", "space_group": "P-1", "property": "effective masses", "method": {"name": "r²SCAN+rVV10 without spin–orbit coupling or phonons, as the bare bands' conductivity masses, averaged over each edge's carriers at 300 K", "program": "The DFT code and BoltzTraP2 26.3.1"}, "notes": ["A carrier's mass is the harmonic mean over directions.", "The distance to the next band is the least at one k-point, among the states within 0.1 eV of the edge.", "A density-of-states mass gives the effective density of states at 300 K, and can lie under the conductivity mass where a band isn't parabolic.", "Values are capped at 50 mₑ. A heavier mass is only rough, and the interpolation's noise can make it far too light.", "Coordinates of k are in the reciprocal axes of the conventional cell.", "The remaining notes are on the crystal's structure and ground state.", "In a crystal of molecules, the gap in r²SCAN+rVV10 was typically 35 to 45% narrower than by G₀W₀ in our tests."], "caution": "Some of these results are doubtful; see the notes after them.", "structure": {"cell": {"a": 8.345, "b": 8.386, "c": 10.493, "alpha": 111.85, "beta": 95.81, "gamma": 104.56}, "sites": [["C", "2i", 0.0543, 0.1395, 0.4148], ["C", "2i", 0.1688, 0.1912, 0.0719], ["C", "2i", 0.1936, 0.6296, 0.1992], ["C", "2i", 0.2478, 0.2741, 0.8874], ["C", "2i", 0.2801, 0.9207, 0.5759], ["C", "2i", 0.3254, 0.1792, 0.102], ["C", "2i", 0.4038, 0.5642, 0.3411], ["C", "2i", 0.4484, 0.2224, 0.0252], ["H", "2i", 0.0159, -0.0061, 0.3513], ["H", "2i", 0.0449, 0.4168, 0.7709], ["H", "2i", 0.0161, 0.2579, 0.9416], ["H", "2i", 0.0849, 0.1723, 0.527], ["H", "2i", 0.0971, 0.5188, 0.3265], ["H", "2i", 0.0702, 0.1667, 0.1287], ["H", "2i", 0.1623, 0.211, 0.3856], ["H", "2i", 0.2471, 0.888, 0.464], ["H", "2i", 0.2926, 0.0614, 0.6397], ["H", "2i", 0.313, 0.7476, 0.0045], ["H", "2i", 0.3502, 0.8116, 0.867], ["H", "2i", 0.3551, 0.3906, 0.6994], ["H", "2i", 0.3961, 0.8904, 0.6001], ["H", "2i", 0.3908, 0.4692, 0.566], ["H", "2i", 0.4418, 0.6662, 0.188], ["O", "2i", 0.1612, 0.8458, 0.7779], ["O", "2i", 0.1726, 0.6953, 0.1121], ["O", "2i", 0.2026, 0.3092, 0.7854], ["O", "2i", 0.3048, 0.5122, 0.4091], ["N", "2i", 0.0682, 0.5632, 0.2523], ["N", "2i", 0.1314, 0.2399, 0.9655], ["N", "2i", 0.3541, 0.6248, 0.2416], ["N", "2i", 0.4051, 0.2683, 0.9201], ["N", "2i", 0.3949, 0.78, 0.9452], ["N", "2i", 0.4346, 0.4321, 0.6415], ["S", "2i", 0.1159, 0.7777, 0.6198], ["F", "2i", 0.371, 0.1333, 0.2072]], "relaxed_in": "r²SCAN+rVV10", "starting_structure": "a measured one from the Crystallography Open Database"}, "values": {"electron_mass_mₑ": 5.9, "electron_masses_by_direction_mₑ": {"at 2° from a": 2.1, "at 13° from b": 24, "normal to the ab plane": "over 50"}, "electron_density_of_states_mass_mₑ": 7.0, "effective_density_of_conduction_states_at_300_K_per_cm3": 4.6e+20, "conduction_bottom_at": "zone-boundary point k = (0.5, −0.5, 0)", "distance_to_the_next_conduction_band_eV": 0.25, "hole_mass_mₑ": 13, "hole_masses_by_direction_mₑ": {"at 10° from b": 9.3, "at 21° from [111]": 12, "at 14° from [10−1]": 34}, "hole_density_of_states_mass_mₑ": 11, "effective_density_of_valence_states_at_300_K_per_cm3": 9.3e+20, "valence_top_at": "near k = (−0.2, 0.13, 0.06)", "distance_to_the_next_valence_band_eV": 0.01}, "ground_state": {"method": "r²SCAN+rVV10", "program": "dft", "energy_above_hull_meV_per_atom": 152, "magnetic_order": "none"}, "notes_on_the_results": {"notes": ["Electrons, whose edge lies at the zone-boundary point k = (0.5, −0.5, 0): 2.14 mₑ at 2° from a, 23.7 at 13° from b and 670 normal to the ab plane, with a harmonic mean of 5.86. Their density-of-states mass, with all bands and valleys, is 6.97 mₑ. At the edge's own wavevector, the next band lies 0.45 eV higher. Among the states within 0.1 eV of the edge, that vertical distance falls to about 0.25 eV.", "HSE06 puts the valence top at Γ, so the holes' masses may differ from these.", "The remaining notes are on the crystal's structure and ground state.", "Its volume ends 7% smaller than in the measured structure from which it began. The calculation leaves out thermal and zero-point expansion."], "on_the_method": {"known_error": "We have no test on crystals of molecules or on bands as narrow as its electrons' and holes', whose masses depend strongly on the functional, and whose real carriers often hop as small polarons."}}, "run_times": {"this_property": ["r²SCAN+rVV10 single point with band energies, 6 runs (70 atoms, 18 k-points): from 19 s (bands at 1 k-point) to 2.5 min (bands at 320 k-points) on 16 vCPUs, summing to 7.3 min.", "BoltzTraP2, band interpolation and Boltzmann transport (70 atoms, 6 bands, 573 irreducible k-points): 6 s on 4 vCPUs (AMD EPYC).", "Together these used 2.0 vCPU-hours."]}}